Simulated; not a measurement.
{"formula": "ScNi2Zn", "space_group": "Fm-3m", "property": "orbital make-up of the electronic states", "method": {"name": "r²SCAN, with Löwdin's projections of the states", "program": "our DFT code", "known_error": "In our tests on 61 crystals, our DFT code and VASP agreed within 0.05 eV on a centre and 1 point on a share nine times in ten, but another choice of orbitals often changes a share by 10 to 60% of itself, and typically moves a centre by 0.1 eV, or by 0.3 for an early metal's d and 0.7 for a metal's p."}, "notes": ["Our DFT code projects the states on free atoms' orbitals, made orthogonal by Löwdin's method, and our own script averages over energy, so counts and shares are approximate.", "A shell's centre is the mean energy of the middle 80% of its filled states, over all its element's atoms, and its marks are the means around their 10% and 90% points. Its count includes its share of the bonds, so a formally empty shell has one too.", "In our tests against measurement (in arXiv:1505.05245 and arXiv:2007.11150), r²SCAN put the d states of Zn and Cd 1.6 to 3.2 eV too high.", "Energies are from the Fermi level, and states are counted down to −12 eV, or −17 for Sc 3d and Zn 3d. A shell may have gaps between its marks, so its centre is a mean and needn't be a level. Weight in a distant band can pull a mark far out, and the centre too.", "Densities of states are of both spins, and are converged to about 5%, except beside narrow peaks and in dips. Those at the Fermi level are averaged over about 0.1 eV, so beside a steep edge they take in its tail.", "The rest of the states lies in shells that aren't named, such as most elements' outer s, or in no orbital, as between the atoms. Most metals' empty p shells aren't projected on, so their neighbours' counts and shares take in part of that weight.", "The d shell of Sc is wide enough to take in part of the neighbours' states, so its weight in the filled states and at the Fermi level can be too high."], "values": {"filled_shells": {"Sc 3d": {"electrons_per_atom": 2.1, "centre_eV": -2.44, "lower_mark_eV": -5.1, "upper_mark_eV": -0.5}, "Ni 3d": {"electrons_per_atom": 8.9, "centre_eV": -1.94, "lower_mark_eV": -3.0, "upper_mark_eV": -1.1}, "Zn 3d": {"electrons_per_atom": 9.9, "centre_eV": -7.17, "lower_mark_eV": -7.3, "upper_mark_eV": -7.0}}, "states_at_the_fermi_level_per_eV_per_atom": 0.69, "mean_states_per_eV_per_atom_in_ranges_from_the_fermi_level": {"−1.5 to 0 eV": 0.88, "−0.3 to 0 eV": 0.94, "0 to 0.3 eV": 0.61, "0 to 1.5 eV": 0.53}, "shares_at_the_fermi_level_percent": {"Ni 3d": 46, "Sc 3d": 22, "the rest": 31}, "states_at_the_fermi_level_per_eV_per_atom_of_its_element": {"Sc 3d": 0.61, "Ni 3d": 0.64, "Zn 3d": 0.011}}, "structure": {"cell": {"a": 5.979}, "sites": [["Sc", "4a", 0, 0, 0], ["Ni", "8c", 0.25, 0.25, 0.25], ["Zn", "4b", 0.5, 0.5, 0.5]], "relaxed_in": "r²SCAN", "starting_structure": "a calculated one from the Materials Project"}, "ground_state": {"method": "r²SCAN", "program": "our DFT code", "energy_above_hull_meV_per_atom": 48, "magnetic_order": "none"}, "notes_on_the_results": {"notes": ["Within 1.5 eV of the Fermi level the density of states, per eV and atom and averaged over about 0.1 eV, is highest (3.26) at the lower end of that range. Within 1.5 eV of the Fermi level it is lowest (0.18) at −0.45 eV."]}, "run_times": {"this_property": ["Our DFT code, r²SCAN single point with density of states (4 atoms, 10×10×10 k-mesh, 19×19×19 k-mesh for the density of states): 12 s on 4 vCPUs (AMD EPYC)."]}}